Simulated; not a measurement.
{"formula": "CaIr4Ge6", "space_group": "I-42m", "property": "orbital make-up of the electronic states", "method": {"name": "r²SCAN, with Löwdin's projections of the states", "program": "our DFT code", "known_error": "In our tests on 61 crystals, our DFT code and VASP agreed within 0.05 eV on a centre and 1 point on a share nine times in ten, but another choice of orbitals often changes a share by 10 to 60% of itself, and typically moves a centre by 0.1 eV, or by 0.3 for an early metal's d and 0.7 for a metal's p."}, "notes": ["Our DFT code projects the states on free atoms' orbitals, made orthogonal by Löwdin's method, and our own script averages over energy, so counts and shares are approximate.", "A shell's centre is the mean energy of the middle 80% of its filled states, over all its element's atoms, and its marks are the means around their 10% and 90% points. Its count includes its share of the bonds, so a formally empty shell has one too.", "Energies are from the Fermi level, and states are counted down to −12 eV, or −17 for Ge 4s and Ge 4p. A shell may have gaps between its marks, so its centre is a mean and needn't be a level. Weight in a distant band can pull a mark far out, and the centre too.", "Densities of states are of both spins, and are converged to about 5%, except beside narrow peaks and in dips. Those at the Fermi level are averaged over about 0.1 eV, so beside a steep edge they take in its tail.", "The rest of the states lies in shells that aren't named, such as most elements' outer s, or in no orbital, as between the atoms. Most metals' empty p shells aren't projected on, so their neighbours' counts and shares take in part of that weight.", "The empty d shell of Ca is projected on for the shares, and not for the counts.", "The d shell of Ca is wide enough to take in part of the neighbours' states, so its weight at the Fermi level can be too high.", "These states are calculated without spin–orbit coupling, which would split Ir 5d."], "structure": {"cell": {"a": 6.591, "c": 8.995}, "sites": [["Ca", "2a", 0, 0, 0], ["Ir", "8i", 0.1825, 0.1825, 0.4147], ["Ge", "4c", 0, 0.5, 0], ["Ge", "8i", 0.1673, 0.1673, 0.6985]], "relaxed_in": "r²SCAN", "starting_structure": "a calculated one from the Open Quantum Materials Database"}, "values": {"filled_shells": {"Ir 5d": {"electrons_per_atom": 8.1, "centre_eV": -3.74, "lower_mark_eV": -6.7, "upper_mark_eV": -1.9}, "Ge 4s": {"electrons_per_atom": 1.5, "centre_eV": -9.35, "lower_mark_eV": -11.6, "upper_mark_eV": -3.9}, "Ge 4p": {"electrons_per_atom": 2.7, "centre_eV": -4.12, "lower_mark_eV": -8.1, "upper_mark_eV": -1.2}}, "states_at_the_fermi_level_per_eV_per_atom": 0.15, "mean_states_per_eV_per_atom_in_ranges_from_the_fermi_level": {"−1.5 to 0 eV": 0.26, "−0.3 to 0 eV": 0.19, "0 to 0.3 eV": 0.14, "0 to 1.5 eV": 0.37}, "shares_at_the_fermi_level_percent": {"Ge 4p": 50, "Ir 5d": 33, "Ge 4s": 6, "Ca 3d": 5, "the rest": 6}, "states_at_the_fermi_level_per_eV_per_atom_of_its_element": {"Ca 3d": 0.085, "Ir 5d": 0.14, "Ge 4s": 0.016, "Ge 4p": 0.14}}, "ground_state": {"method": "r²SCAN", "program": "our DFT code", "energy_above_hull_meV_per_atom": 0, "magnetic_order": "none"}, "notes_on_the_results": {"notes": ["Within 1.5 eV of the Fermi level the density of states, per eV and atom and averaged over about 0.1 eV, is highest (0.69) at +1.20 eV. Within 1.5 eV of the Fermi level it is lowest (0.12) at −0.85 eV."]}, "run_times": {"this_property": ["Our DFT code, r²SCAN single point with density of states, 2 runs (11 atoms, 8×8×8 k-mesh, 14×14×14 k-mesh for the density of states): 46 to 52 s each on 16 vCPUs (AMD EPYC).", "Of these, the runs added for the analysis of the shells (methods run: r²SCAN) used 12 vCPU-minutes.", "Of these, the runs added for the analysis of the Fermi level (methods run: r²SCAN) used 14 vCPU-minutes.", "A calculation may also rest on runs that weren't added for it."]}}